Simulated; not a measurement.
{"formula": "CdZnTe2", "space_group": "Cm", "property": "point defect", "of": {"defect": "F on Te's site", "site": ["Te", "2a", 0.0501, 0, 0.6985]}, "method": {"name": "HSE06 supercell at one k-point, with the atoms held where r²SCAN+rVV10 left them after a search in PBEsol, and corrected for its size", "program": "VASP 6.6.1, with our DFT code for the band gap and the permittivities, and pydefect 0.10.1 for the correction"}, "notes": ["Charges from +1 to −1 were calculated, in a supercell of 48 atoms whose images lie 10.6 Å apart. There, at one mean-value k-point, away from Γ, VASP relaxed 13 defect structures with PBEsol, and then, with r²SCAN+rVV10, the best at each charge that the defect held. A relaxation stops, often at its first step in the second functional, once it is predicted to gain under 4 meV more in the first or 8 meV in the second, and that gain is counted. One that runs out of steps may have up to 50 meV left. The size correction (after Kumagai and Oba) uses a static permittivity of 10.0 to 10.6 by axis. Of three sites it is on the one that is lowest at a charge of +1, by 0.01 and 0.23 eV in PBEsol. Its other charges were started only there, and on another site its levels may differ. Of the four sites that Te has, only three were calculated.", "Only the nearest neighbours are listed, so longer bonds may be left out.", "The remaining notes are on the crystal's structure and ground state.", "The gap in r²SCAN+rVV10 is typically 20 to 30% too narrow, by our tests.", "With spin–orbit coupling a gap in r²SCAN+rVV10 is usually too narrow, so it needn't be nearer the real one than the gap without."], "values": {"host_band_gap_eV": 1.84, "stable_charges": [1, -1], "transition_levels": [{"charges": "+1/-1", "above_valence_band_eV": 1.19, "below_conduction_band_eV": 0.65}]}, "structure": {"cell": {"a": 16.469, "b": 4.433, "c": 7.714, "beta": 117.39}, "sites": [["Cd", "2a", 0, 0, 0], ["Cd", "2a", 0.2414, 0, 0.9093], ["Zn", "2a", 0.4921, 0, 0.4873], ["Zn", "2a", 0.7496, 0, 0.4172], ["Te", "2a", 0.0501, 0, 0.6985], ["Te", "2a", 0.3097, 0, 0.3185], ["Te", "2a", 0.5676, 0, 0.248], ["Te", "2a", 0.8088, 0, 0.7966]], "relaxed_in": "r²SCAN+rVV10", "starting_structure": "a calculated one from the Alexandria database"}, "ground_state": {"method": "r²SCAN+rVV10", "program": "our DFT code", "energy_above_hull_meV_per_atom": 19, "magnetic_order": "none"}, "notes_on_the_results": {"notes": ["VASP then ran HSE06 on three of the defect's structures and on the perfect cell, with the atoms held. Those are the states that were stable in r²SCAN or might become so, and the hybrid hasn't tested any other charge. The valence-band top is the perfect cell's highest level, moved by r²SCAN's step from its k-point to the true top, and the gap of 1.8 eV is HSE06's by our DFT code. These values leave out spin–orbit coupling, which narrows the ground state's gap by 0.25 eV.", "As the Fermi level rises through the gap, the defect's charge goes from +1 to −1. (+1/−1) lies 1.19 eV above the valence-band top and 0.65 eV below the conduction-band bottom. It takes more than one electron at once (negative U), and there the charge 0 lies 0.39 eV higher.", "Counting from the valence-band top, the study from r²SCAN+rVV10's energies, in the same gap, has (+1/−1) at 0.97 eV.", "At a charge of +1, it has 2 Cd at 2.20 Å, where Te had 2 Zn at 2.65 Å and 2 Cd at 2.80 Å (of which 2 Zn are now 3.52 to 3.97 Å away), and lies 0.9 Å off the site. At a charge of −1, it has 2 Zn at 2.03 Å, where Te had 2 Zn at 2.65 Å and 2 Cd at 2.80 Å (of which 2 Cd are now 3.19 Å away), and lies 1.3 Å off the site, and 2 Cd atoms have moved 0.8 Å towards the defect's site.", "The remaining notes are on the crystal's structure and ground state.", "Another structure of this formula, one from the Materials Project in space group I-42d, lies 15 meV per atom below the crystal."], "on_the_method": {"known_error": "Twenty donors' levels were 0.13 eV from measured ones on average, but the eight deeper than 0.1 eV were 0.3 off and the worst 1.2."}}, "run_times": {"this_property": ["Our DFT code, r²SCAN single point, 2 runs (8 atoms): 11 s (45 k-points) and 26 s (160 k-points) on 4 vCPUs (AMD EPYC).", "Our DFT code, r²SCAN single point with band energies, 2 runs (8 atoms, 45 k-points): 12 s (bands at 5 k-points) and 32 s (bands at 92 k-points) on 4 vCPUs (AMD EPYC).", "Our DFT code, HSE06 single point (8 atoms, 72 k-points): 2.5 min on 16 vCPUs (AMD EPYC).", "Our DFT code, r²SCAN single point with band energies (8 atoms, 80 k-points, bands at 4 k-points): 19 s on 4 vCPUs (AMD EPYC).", "Our DFT code, r²SCAN DFPT Γ-point phonons, permittivity and Born charges with their ground state (8 atoms, 96 k-points, 450-point k-mesh for the density and further k-points of its own for the field's response): 2.1 min on 16 vCPUs (AMD EPYC).", "pydefect, finite-size charge corrections, 16 runs: 2 to 4 s each on 4 vCPUs (AMD EPYC), summing to 43 s.", "Its runs, timed or not, include those on the perfect crystal, and the semilocal search for the defect's structures."]}}